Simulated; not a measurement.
{"formula": "Co3IrAl4", "space_group": "P4/mmm", "property": "magnetic ground state among collinear orders", "method": {"name": "r²SCAN", "program": "dft", "known_error": "On metals of V to Ni other than oxides and halides in our tests, it told rightly whether a magnet has a net moment or is an antiferromagnet in 82 of 96, made strong magnets' net moments 14% too large on average, and gave moments to 13 of 22 that have no magnetic order. Its competing phases and elements may have used any of our builds. Put on one zero, their energies agreed within 0.13 meV per atom in nine of ten, but about one magnetic run in fifty ended in another state."}, "notes": ["The moments are spins alone, and a site's is that within a sphere whose radius is about 0.4 of its atom's shortest bond.", "A label such as Co1 counts that element's sites, in the structure's order.", "The values with spin–orbit coupling rest on a further run, with no atom moved and the spins started along c. All the others leave it out.", "The polarisation is averaged over about 0.1 eV.", "Moments that are too large can reverse the polarisation's sign, as they do in iron.", "r²SCAN puts the magnetic metals Cr, Fe and Co too low in energy beside many of their compounds, so one that has been made can seem unstable, most of all where that element is among its competing phases.", "In our tests r²SCAN made most magnetic metals' net moments too large, a few by over half. A weak moment can be several times too large, and even a large one may not be real."], "caution": "Some of these results are doubtful; see the notes after them.", "values": {"magnetic_order": "ferrimagnetic", "kind_of_order_is_decided_in_this_method": false, "net_moment_μB_per_formula_unit": 0.3, "magnetisation_T": 0.036, "site_moments_μB": {"Co1": -0.65, "Co2": 0.59, "Ir": -0.06}, "spin_polarisation_at_fermi_level_percent": 16, "with_spin_orbit": {"sizes_of_spin_moments_μB": {"Co": 0.59}, "net_spin_moment_μB_per_formula_unit": 0.35}, "without_it_on_the_same_k_points": {"sizes_of_spin_moments_μB": {"Co": 0.59}, "net_spin_moment_μB_per_formula_unit": 0.34}, "list_of_orders": [{"order": "the ground state's order (spins opposed in all of the Co1–Co2 pairs at 2.77 Å, none of the Co1–Co1 pairs at 2.90 Å and none of the Co2–Co2 pairs at 5.84 Å)", "energy_meV_per_magnetic_atom": 0}, {"order": "spins opposed in all of the Co1–Co2 pairs at 2.77 Å, none of the Co1–Co1 pairs at 2.90 Å and all of the Co2–Co2 pairs at 5.84 Å", "energy_meV_per_magnetic_atom": 1.2}, {"order": "spins opposed in all of the Co1–Co2 pairs at 2.77 Å, half of the Co1–Co1 pairs at 2.90 Å and none of the Co2–Co2 pairs at 5.84 Å", "energy_meV_per_magnetic_atom": 11.8}]}, "structure": {"cell": {"a": 2.896, "c": 11.378}, "sites": [["Co", "1a", 0, 0, 0], ["Co", "2g", 0, 0, 0.2433], ["Ir", "1b", 0, 0, 0.5], ["Al", "2h", 0.5, 0.5, 0.1215], ["Al", "2h", 0.5, 0.5, 0.3635]], "relaxed_in": "r²SCAN", "starting_structure": "a calculated one from the Alexandria database"}, "ground_state": {"method": "r²SCAN", "program": "dft", "energy_above_hull_meV_per_atom": 15}, "notes_on_the_results": {"notes": ["Another order lies about as low in the rougher runs, and the net moment is small, so the kind of order isn't decided.", "By their coarse meshes of k-points, the list's energies can be several meV off.", "Spins are opposed in all of the Co1–Co2 pairs at 2.77 Å and in none of the Co1–Co1 pairs at 2.90 Å.", "This is the lowest state found from 14 collinear starts. The list's distances and energies, per Co, are from rougher runs with fewer k-points, on the structure relaxed from parallel spins. Some spins of a parallel start turned over by themselves, so there is no relaxed parallel state to compare with. The list leaves out further states, from +12.1 up."]}}